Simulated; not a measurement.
{"step": "AlI* → Al* + I*", "face": "NiAl(100)", "about": "Part of a network of reactions for the thermal atomic layer deposition of NiAl on itself. The slab was cut from the crystal at rev-vdW-DF2's lattice (a = 2.881 Å), and is 8.6 Å thick, with its lowest 57% of atoms held and Al outermost. In rev-vdW-DF2 its surface energy is 26% above that of the lowest face that was tried, (110), at chemical potentials midway between those of the film's equilibria with its two neighbouring solids. In rev-vdW-DF2's tests of this slab with Cl, CO and an adatom, a finer k-mesh than the energies' moved an energy of adsorption by up to 0.02 eV (1.4%), a wider cell (where the site was the same) by 0.007 eV (0.4%), and more held layers by 0.03 eV (1.9%), where the percentages are of those energies' mean size.", "method": "Plane-wave PAW DFT in our DFT code. rev-vdW-DF2 made the structures and vibrations, from starts that learned potentials proposed, and r²SCAN+rVV10, optB88-vdW and RPBE are single points on those structures. optB88-vdW is close kin to rev-vdW-DF2, so their agreement shows little, and RPBE has no dispersion, so it binds large fragments too weakly. A star marks what is adsorbed. Each fragment is alone in its cell on a clean face, where a film that grows is crowded and rough. Energies are electronic, with no zero-point energy unless they say so. The slab is Al48Ni36, with its lowest 48 atoms held, in a cell of 1.00 nm² by 25 Å, with a dipole correction. Its k-mesh is 2×2 shifted for structures and 3×3 shifted for energies, which are extrapolated from a Gaussian smearing of 0.2 eV. Each energy had a search for lower electronic states. rev-vdW-DF2's also tested for a magnet, and the other methods have spin only where it found one. Wavenumbers are with the slab held still, so by the reduced mass the stretch of a bond to one of its atoms is too low, by up to about half where that atom is much the lighter. Reactants and products are each at their lowest found, and apart, from runs that aren't among those timed here. Free molecules and solids were relaxed in rev-vdW-DF2 too, in cells and meshes of their own, and each method has one cutoff for them and the slab. Atoms count as bonded within 1.22 times the sum of their covalent radii plus 0.1 Å, and hollows of different stacking aren't told apart.", "search": "The learned potential PET-MAD began 18 scans and 40 guesses with the bonds half made, and refined the lowest, which it also tried at 24 other places. Another learned potential climbed from 32 copies of the lowest tops. DFT tried 2 of the lowest paths, and a lower one may exist. Moves between sites and conformers are taken to be faster than the step. One calculator jumped between all these structures, which is the likely cause of any warning on its trajectory's energy.", "known_errors": ["Against 15 barriers of small molecules on Ru, Rh, Ir and NiAl, derived from measurements (three are those of functionals that match molecular beams, one of them RPBE), the mean absolute error was 0.41 eV (46% of the mean size) in rev-vdW-DF2, 0.50 (55%) in r²SCAN+rVV10, 0.35 (39%) in optB88-vdW and 0.16 (18%) in RPBE. On average rev-vdW-DF2 put the 7 from the gas 0.56 eV (77%) too low, the 5 splittings on the surface 0.29 eV (31%) too low and the 3 recombinations 0.28 eV (22%) too high. In rev-vdW-DF2, 29 differences between them of over 0.2 eV (0.87 on average) were 58% off, and 86% had the right sign. So rev-vdW-DF2 missed our pass mark (0.2 eV and 25%, with differences under 50% off and 85% right in sign). RPBE met it. Trends between faces are barely tested. No measured case had a halogen, a precursor or a large ligand, or was on Mo or a silicide.", "In all 26 whole reactions that were checked against tabulated enthalpies (of metal halides, carbonyls and RuO₄), all four methods put the way from the gaseous precursor to the film too far uphill, by a mean 1.6 to 1.9 eV a molecule (47% to 57% of the mean size). Their spread doesn't show this error, and how it's shared among the steps is unknown.", "A random 162 steps were searched again on PET-MAD alone, about three times as hard and from another seed. In rev-vdW-DF2 its top was over 0.1 eV lower (about 14% of a typical barrier) in 24, and that much higher in 11. Only 10 of the lower ones were converged saddles that lead to the products, and those were at most 0.5 eV lower.", "As a test of the program alone, VASP made r²SCAN+rVV10 single points on the same structures for 1099 steps of smaller fragments without spin. Its barriers differed from our DFT code's by a mean 0.004 eV (0.6% of their mean size), and by at most 0.03."], "outcome": "The top is a saddle that was converged on DFT's forces, with a negative curvature along its mode. DFT relaxations from its two sides gave the structures before and after it. Those could stop at 0.05 eV/Å, so either may be a shelf and no true minimum.", "top_above_the_reactants_eV": {"rev-vdW-DF2": 0.22, "r²SCAN+rVV10": 0.29, "optB88-vdW": 0.28, "RPBE": 0.56, "range": "0.34 eV, 101% of their mean size (0.07 eV without RPBE)"}, "top_above_the_free_molecule_eV": {"rev-vdW-DF2": -2.53, "r²SCAN+rVV10": -2.89, "optB88-vdW": -2.47, "RPBE": -1.99, "range": "0.90 eV, 36% of their mean size (0.42 eV without RPBE)", "signs": "agree"}, "reaction_energy_eV": {"rev-vdW-DF2": -0.48, "r²SCAN+rVV10": -0.55, "optB88-vdW": -0.44, "RPBE": -0.17, "range": "0.38 eV, 93% of their mean size (0.11 eV without RPBE)", "signs": "agree"}, "rates": {"about": "By transition-state theory, at kT/h over the highest in free energy of the top and the two sides, with no tunnelling, diffusion or count of equivalent paths. Where two fragments meet, a constant is per site, and is to be multiplied by both coverages. The adsorbate's atoms vibrate harmonically on a rigid slab, with imaginary modes and those under 50 cm⁻¹ raised to that, which understates the entropy of what is loosely bound.", "°C": [200, 300, 400], "forward": {"rev-vdW-DF2_zero_point_change_to_the_top_eV": -0.01, "rev-vdW-DF2_prefactor_over_the_top_at_300_°C_per_s": "2.0e+12", "log10_rate_constant_per_s": {"rev-vdW-DF2": [10.0, 10.5, 10.7], "r²SCAN+rVV10": [9.4, 9.9, 10.3], "optB88-vdW": [9.5, 10.0, 10.3], "RPBE": [6.5, 7.5, 8.2], "range": [3.5, 3.0, 2.5], "range_without_RPBE": [0.6, 0.6, 0.4]}}, "backward": {"rev-vdW-DF2_zero_point_change_to_the_top_eV": -0.01, "rev-vdW-DF2_prefactor_over_the_top_at_300_°C_per_s": "2.1e+12", "log10_rate_constant_per_s": {"rev-vdW-DF2": [4.9, 6.2, 7.1], "r²SCAN+rVV10": [3.5, 5.0, 6.1], "optB88-vdW": [4.7, 6.1, 7.0], "RPBE": [4.6, 6.0, 6.9], "range": [1.4, 1.2, 1.0], "range_without_RPBE": [1.4, 1.2, 1.0]}}, "from_the_gas": {"about": "Of an ideal gas that is trapped at every collision, and then either leaves or takes this step, on 15 sites a nm².", "collisions_per_site_and_s_at_10_Pa": [6500.0, 5900.0, 5500.0], "log10_chance_per_collision": {"rev-vdW-DF2": [0.0, 0.0, 0.0], "r²SCAN+rVV10": [0.0, 0.0, 0.0], "optB88-vdW": [0.0, 0.0, 0.0], "RPBE": [0.0, 0.0, 0.0], "range": [0.0, 0.0, 0.0], "range_without_RPBE": [0.0, 0.0, 0.0]}}}, "in_rev-vdW-DF2": {"apart": {"AlI*": "Al to 4 Al", "Al*": "Al to 4 Al", "I*": "I to 2 Al"}, "along_the_path": {"before": {"eV_against_the_top_on_the_structures_mesh": -0.03, "parting_Al1–I2_Å": 2.79, "bonded": "Al to 4 Al; I to 1 Al"}, "top": {"eV_against_the_top_on_the_structures_mesh": 0.0, "parting_Al1–I2_Å": 3.13, "bonded": "Al to 4 Al; I to 1 Al"}, "after": {"eV_against_the_top_on_the_structures_mesh": -0.64, "parting_Al1–I2_Å": 4.47, "bonded": "Al to 4 Al; I to 2 Al"}}, "at_the_top": {"bonds_to_the_slab_Å": {"Al1–Al(s)": [2.63, 2.63, 2.64, 2.79], "I2–Al(s)": [2.76]}, "own_bonds_Å": {"Al1–I2": 3.13}, "bader_charge_e": -0.58, "bader_charges_e": {"Al1": 0.08, "I2": -0.66}, "work_function_eV": {"clean": 4.22, "with_it": 4.36}, "largest_move_of_a_slab_atom_Å": 0.11, "wavenumbers_cm-1": "34i 25 91 178 197 206", "structure_Å": "Al1 0.00 0.00 1.76; I2 -2.91 -0.83 2.58; Al(s) -0.55 1.97 0.10; Al(s) 1.96 0.40 0.03; Al(s) -2.11 -0.40 -0.02; Al(s) 0.27 -2.00 0.08"}}, "notes": ["No barrier was sought between the gas and its adsorbed state."], "run_times": ["a search for a fragment's poses with the learned potential PET-MAD (86 atoms): 115 s on 16 vCPUs (AMD EPYC).", "a search for a step's saddles with the learned potential PET-MAD (86 atoms): 443 s on 16 vCPUs (AMD EPYC).", "rev-vdW-DF2 search for a saddle and its ends in our DFT code, with the learned potential PET-MAD choosing the steps, 2 runs (86 atoms): 390 to 778 s each on 16 vCPUs (Intel Xeon).", "rev-vdW-DF2 relaxation of a slab in our DFT code (84 atoms): 53 s on 16 vCPUs (Intel Xeon).", "rev-vdW-DF2 single point on a slab in our DFT code, with a search for lower electronic states, 3 runs (84 to 86 atoms): 25 to 516 s each on 16 vCPUs (AMD EPYC, Intel Xeon).", "r²SCAN+rVV10 single point on a slab in our DFT code, with a search for lower electronic states, 2 runs (84 to 86 atoms): 214 to 234 s each on 16 vCPUs (Intel Xeon).", "optB88-vdW single point on a slab in our DFT code, with a search for lower electronic states, 2 runs (84 to 86 atoms): 37 to 61 s each on 16 vCPUs (AMD EPYC).", "RPBE single point on a slab in our DFT code, with a search for lower electronic states, 2 runs (84 to 86 atoms): 26 to 58 s each on 16 vCPUs (AMD EPYC, Intel Xeon).", "searches for saddles and their ends with a learned potential, and not DFT (86 atoms): 16 s on one shared H100.", "rev-vdW-DF2 force constants of an adsorbate by finite differences in our DFT code (86 atoms): 132 s on 16 vCPUs (AMD EPYC)."]}